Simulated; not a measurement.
{"formula": "Cu3P4S3I3", "space_group": "Pnma", "property": "spin–orbit splittings at the band edges", "method": {"name": "r²SCAN with spin–orbit coupling", "program": "dft", "known_error": "In our tests on 11 semiconductors with no atom heavier than tellurium, r²SCAN's split-off energies were typically 5% under the measured ones (in Carrier and Wei, arXiv:cond-mat/0403409), while its gaps are usually too narrow, and its spin splittings have had only one test against measurement (Sakano et al., arXiv:1205.3005)."}, "notes": ["The bands, and so the gap, were made self-consistent with spin–orbit coupling, with no atom moved.", "The crystal has an inversion, which with time reversal keeps every level twofold, so no band's spins are split.", "Coordinates of k are in the reciprocal axes of the conventional cell.", "The remaining notes are on the crystal's structure and ground state.", "r²SCAN binds monovalent Cu in halides too weakly against divalent Cu and the metal, by 0.3 to 0.5 eV for each Cu atom in our tests against measurement. So it makes the real CuCl, CuBr and CuI unstable, and halides with less Cu too stable.", "r²SCAN+rVV10 puts Cu's and Ag's filled d levels too high, so such a compound's gap is typically 0.6 to 1.1 eV too narrow, and can close."], "values": {"r²SCAN_gap_without_the_coupling_eV": 1.61, "r²SCAN_gap_with_the_coupling_eV": 1.54, "valence_top_at": "Γ", "conduction_bottom_at": "near k = (0, 0.04, 0.29)", "valence_spin_splitting_meV": 0, "valence_spin_splitting_coefficient_α_eV_Å": 0, "conduction_spin_splitting_meV": 0, "conduction_spin_splitting_coefficient_α_eV_Å": 0}, "structure": {"cell": {"a": 19.151, "b": 10.015, "c": 6.95}, "sites": [["Cu", "4c", 0.1317, 0.25, 0.0291], ["Cu", "8d", 0.1814, 0.0153, 0.5354], ["P", "4c", 0.023, 0.25, 0.1174], ["P", "4c", 0.3531, 0.25, 0.4201], ["P", "8d", 0.1123, 0.6364, 0.6586], ["S", "4c", 0.443, 0.25, 0.5922], ["S", "8d", 0.0077, 0.5872, 0.71], ["I", "4c", 0.1398, 0.25, 0.6575], ["I", "8d", 0.193, 0.0377, 0.1646]], "relaxed_in": "r²SCAN+rVV10", "starting_structure": "a calculated one from the Materials Project"}, "ground_state": {"method": "r²SCAN+rVV10", "program": "dft", "energy_above_hull_meV_per_atom": 16, "magnetic_order": "none"}, "notes_on_the_results": {"notes": ["Without the coupling, neither edge is a threefold level that lies clear of the other bands, so no split-off energy is given."]}, "run_times": {"this_property": ["r²SCAN single point (52 atoms, 8 k-points): 37 s on 4 vCPUs (Intel Xeon).", "r²SCAN single point (52 atoms, 36 k-points): 22 s on 16 vCPUs (Intel Xeon).", "r²SCAN single point with band energies, 3 runs (52 atoms, 8 k-points): from 31 s (bands at 12 k-points) to 65 s (bands at 25 k-points) on 16 vCPUs (Intel Xeon), summing to 2.2 min.", "r²SCAN+SOC single point with band energies (52 atoms, 8 k-points, with a search for the band edges over many further k-points): 2.6 min on 16 vCPUs (Intel Xeon).", "Together these used 86 vCPU-minutes."]}}